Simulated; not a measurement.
{"formula": "BaAt2·2H2O", "space_group": "C2/c", "property": "spin–orbit splittings at the band edges", "method": {"name": "r²SCAN with spin–orbit coupling", "program": "dft", "known_error": "In our tests on 11 semiconductors with no atom heavier than tellurium, r²SCAN's split-off energies were typically 5% under the measured ones (in Carrier and Wei, arXiv:cond-mat/0403409), while its gaps are usually too narrow, and its spin splittings have had only one test against measurement (Sakano et al., arXiv:1205.3005)."}, "notes": ["The bands, and so the gap, were made self-consistent with spin–orbit coupling, with no atom moved.", "The crystal has an inversion, which with time reversal keeps every level twofold, so no band's spins are split.", "Coordinates of k are in the reciprocal axes of the conventional cell.", "The remaining notes are on the crystal's structure and ground state.", "Nearly all the compounds of At from which the hull is built are copies of like elements' compounds, so a missing competing phase is likelier than usual.", "Spin–orbit coupling, left out unless a result names it, is strong in At. In our r²SCAN tests it raised four astatides' formation energies by 0.2 eV per At atom, lowered KAtF₄'s by as much, and narrowed the astatides' gaps by up to 0.9 eV.", "The gap in r²SCAN is typically 20 to 30% too narrow, by our tests.", "With spin–orbit coupling a gap in r²SCAN is usually too narrow, so it needn't be nearer the real one than the gap without."], "structure": {"cell": {"a": 11.407, "b": 7.793, "c": 8.778, "beta": 112.58}, "sites": [["Ba", "4e", 0, 0.0939, 0.25], ["O", "8f", 0.0058, 0.2111, 0.9435], ["H", "8f", 0.0792, 0.2828, 0.9559], ["H", "8f", 0.0668, 0.2839, 0.618], ["At", "8f", 0.2084, 0.4816, 0.3484]], "relaxed_in": "r²SCAN", "starting_structure": "a guess, made by putting other elements into another crystal's structure, with its cell estimated from like compounds, by learned potentials and a fit to DFT's volumes"}, "values": {"r²SCAN_gap_without_the_coupling_eV": 3.27, "r²SCAN_gap_with_the_coupling_eV": 2.56, "valence_top_at": "near k = (0.77, 0, 0)", "conduction_bottom_at": "Γ", "valence_spin_splitting_meV": 0, "valence_spin_splitting_coefficient_α_eV_Å": 0, "conduction_spin_splitting_meV": 0, "conduction_spin_splitting_coefficient_α_eV_Å": 0}, "ground_state": {"method": "r²SCAN", "program": "dft", "energy_above_hull_meV_per_atom": 0, "magnetic_order": "none"}, "notes_on_the_results": {"notes": ["Without the coupling, neither edge is a threefold level that lies clear of the other bands, so no split-off energy is given."]}, "run_times": {"this_property": ["r²SCAN+SOC single point with band energies (18 atoms, 30 k-points, with a search for the band edges over many further k-points): 8.5 min on 16 vCPUs (Intel Xeon)."]}}